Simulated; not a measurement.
{"material": "amorphous Si₆₆La₃₄ oxide", "nominal_atomic_percent": {"La": 12.01, "O": 64.66, "Si": 23.32}, "how_its_cells_were_made": "The learned potential PET-MAD-S 1.6 cooled 6 melts of about 100 atoms (starting temperature 3600 to 4100 K) at 79 to 89 K/ps, with its pressure corrected to DFT's, to 45% of their starting temperature, and then to 300 K in a few ps. VASP, in r²SCAN+rVV10 without spin, then relaxed each glass's atoms and volume at 0 K. Springs kept the hot anions from pairing. So fast a quench leaves more disorder than a real glass has, and the composition may really crystallise or unmix.", "cells": 6, "density": {"method": "The volume that VASP's r²SCAN+rVV10 gave after the learned potential's quench.", "known_error": "It was 4% from the measured density (root mean square) in 45 oxide glasses and dense films.", "g_per_cm3": 3.9}, "thermal_conductivity": {"method": "Calculated by the harmonic theory of Allen and Feldman, in r²SCAN+rVV10 without spin, by our plane-wave PAW DFT code. That relaxed each cell's atoms again at its volume, to 0.003 eV/Å, and found its force constants by perturbation theory, at 500 eV and Γ. They were interpolated to 4×4×4 wavevectors, with the long-ranged forces of the Born charges. A mode's diffusivity sums its couplings to the others by the heat flux, and we gave that sum's delta function a Gaussian's standard deviation of 1.3 meV, which is four spacings of the lower half of the modes. The modes have Bose–Einstein statistics, and the structure is frozen at every temperature. Anharmonicity, the long free paths of sound waves, any electrons' heat and a film's interfaces are left out.", "known_error": "It usually reads low, and it failed its check on films. For about 55 bulk oxide glasses at room temperature, it gave a median 0.8 of the measured value, and 0.65 to 1.1 for eight in ten. About a quarter of those were measured as diffusivities, which we multiplied by our own heat capacities. For 19 oxide and nitride films the median was 0.8 too, but that range was 0.5 to 1.6, and it predicted the changes between one laboratory's films no better than assuming none. In–Zn and In–Ga–Zn oxides read 0.45 to 0.75, and no oxide of Hf or Zr could be checked. Other temperatures are nearly unchecked, and the cold values can be much lower still, as Si₃N₄'s was at 100 K.", "numerical_tests": "In tests on three to fourteen oxide cells each, other k-points, a higher cutoff or HSE06 moved the value at 300 K by under 2%. Twice the atoms moved Al₂O₃'s by 2%, and SiO₂'s by −1 ± 8%. VASP's force constants, with our own sum, agreed within 3% in two cells.", "cautions": ["Some of these results are doubtful; see the notes after them."], "at_300_k_w_per_m_k": 0.641, "its_standard_error_over_the_cells": 0.02, "by_cell_at_300_k_w_per_m_k": {"1": 0.677, "2": 0.57, "3": 0.656, "4": 0.653, "5": 0.638, "6": 0.65}, "thermal_diffusivity_at_300_k_mm2_per_s": 0.334, "by_temperature_w_per_m_k": {"100 K": 0.353, "150 K": 0.465, "200 K": 0.542, "250 K": 0.598, "300 K": 0.641, "400 K": 0.7, "500 K": 0.737, "600 K": 0.761}, "notes_on_the_results": {"cautions": ["In cell 1, some interpolated modes away from Γ are imaginary, and are left out."]}}, "minimum_thermal_conductivity": {"method": "Cahill and Pohl's formula, for comparison, with the speeds of sound from Voigt's averages of VASP's r²SCAN+rVV10 elastic constants. For those a learned potential proposed how the ions follow a strain.", "known_error": "For about 75 oxides and nitrides, the value at 300 K was a median 1.0 times the measured one, and 0.7 to 1.6 for eight in ten. Such cells' Young's moduli average about a fifth under the measured ones, so the speeds are probably a tenth low.", "longitudinal_and_transverse_speeds_km_per_s": [5.01, 2.75], "at_300_k_w_per_m_k": 0.89, "at_high_temperature_w_per_m_k": 0.99}, "thermodynamics": {"method": "Our harmonic sums over the same r²SCAN+rVV10 modes of our DFT code, at constant volume.", "known_error": "They weren't checked against measurements. They leave out anharmonicity, expansion, the glass transition and the configurational entropy.", "heat_capacity_j_per_g_k": {"100 K": 0.209, "150 K": 0.306, "200 K": 0.382, "250 K": 0.443, "300 K": 0.493, "400 K": 0.565, "500 K": 0.613, "600 K": 0.645}, "vibrational_entropy_at_300_k_j_per_k_and_mole_of_atoms": 17.8, "zero_point_energy_mev_per_atom": 87.7}, "vibrations": {"method": "Our sums over the same harmonic r²SCAN+rVV10 modes and Allen–Feldman diffusivities of our DFT code, with the cells pooled. A participation ratio is 1 where all atoms share a mode's energy equally.", "known_error": "They weren't checked against measurements. In four cells of various glasses, VASP's wavenumbers agreed within about 5 cm⁻¹ (root mean square). So small a cell describes the lowest band poorly, and overstates a localised mode's participation ratio.", "columns": ["per cent of the modes", "their mean diffusivity in mm²/s", "per cent of the conductivity at 300 K", "their mean participation ratio at Γ", "per cent of the infrared intensity at Γ, by the Born charges of every cell"], "by_wavenumber_per_cm": {"0 to 100": [9.5, 0.607, 25.6, 0.22, 0.9], "100 to 200": [16.2, 0.401, 28.2, 0.36, 5.3], "200 to 300": [13.6, 0.286, 15.7, 0.4, 5.9], "300 to 400": [12.0, 0.27, 11.6, 0.39, 5.6], "400 to 500": [11.8, 0.283, 10.4, 0.43, 11.6], "500 to 600": [6.5, 0.195, 3.4, 0.33, 3.7], "600 to 700": [3.7, 0.122, 0.9, 0.24, 2.2], "700 to 800": [4.7, 0.13, 1.0, 0.19, 4.2], "800 to 900": [3.7, 0.062, 0.3, 0.1, 9.5], "900 to 1000": [8.5, 0.149, 1.2, 0.18, 26.7], "1000 to 1100": [7.1, 0.248, 1.3, 0.18, 18.0], "1100 to 1200": [2.5, 0.2, 0.3, 0.08, 5.8], "1200 to 1300": [0.3, 0.103, 0.0, 0.04, 0.5]}}, "dielectric_response": {"method": "Perturbation theory in r²SCAN+rVV10 by our DFT code, on a shifted 2×2×2 mesh, with the ions' part from the harmonic modes at Γ. One soft mode can dominate that part in a cell, so these are medians over every cell.", "known_error": "These weren't themselves checked against measurements. In 356 oxide cells both constants were a median 2% above those of a method in VASP, whose static constant erred by about 25% against measured oxides. That one was 1.6 to 1.8 times too high for five of nine films with much La or Zr, and only 0.4 to 0.6 of the four highest measured constants, those of Nb₂O₅, SrTa₂O₆, LaLuO₃ and a bismuth borate.", "electronic_dielectric_constant": 2.92, "static_dielectric_constant": 9.82, "mean_born_charges_e": {"La": 3.97, "O": -1.91, "Si": 3.26}}, "run_times": ["r²SCAN+rVV10 relaxation, perturbation theory with a field and Allen–Feldman sums in our DFT code, 6 runs (99 to 102 atoms): 424 to 553 s each on 16 vCPUs (AMD EPYC)."]}